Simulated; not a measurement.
{"formula": "In0.889Al0.111Sb", "space_group": "F-43m", "property": "random alloy", "of": {"alloy": "In1-xAlxSb", "x": 0.111}, "method": {"name": "r²SCAN+rVV10 on a special quasirandom cell of 90 atoms, at 0 K and without the entropy of mixing; the gap is HSE06's without spin–orbit coupling, self-consistent on one k-point, plus what a dense mesh adds in the end members, and with degenerate band edges averaged", "program": "The DFT code, and icet 4.0 for the arrangement", "known_error": "In our tests on 14 alloys of tetrahedral semiconductors, the gap (with spin–orbit coupling, where that was calculated) was on average 0.2 eV narrower than the measured one (mostly at low temperature); outside the nitrides the bowing was on average 0.1 eV off, and usually too small; and six alloys' interaction parameters lay on average 0.03 eV from those fitted to phase diagrams, usually above."}, "notes": ["The distances are means over each shared site's 4 nearest atoms.", "The formation energy is relative to fcc In, fcc Al and rhombohedral Sb.", "Our list of phases has no other structure of this formula, so none was compared."], "values": {"band_gap_eV": 0.57, "band_gap_with_spin_orbit_eV": 0.35, "gap_type": "direct", "valence_top_at": "Γ", "conduction_bottom_at": "Γ", "bowing_at_this_x_eV": 0.16, "bowing_with_spin_orbit_eV": 0.04, "end_members_gaps_in_this_structure_eV": {"InSb": 0.37, "AlSb": 1.76}, "mixing_energy_meV_per_atom": 2.4, "interaction_parameter_eV_per_shared_site": 0.048, "formation_energy_eV_per_atom": -0.203, "density_g_per_cm3": 5.54, "volume_Å3_per_atom": 33.99, "volume_above_vegards_law_percent": -0.1, "mean_nearest_neighbour_distances_Å": {"In–Sb": 2.82, "Al–Sb": 2.69}}, "structure": {"cell": {"a": 6.479}, "sites": [[{"In": 0.889, "Al": 0.111}, "4a", 0, 0, 0], ["Sb", "4c", 0.25, 0.25, 0.25]], "relaxed_in": "r²SCAN+rVV10", "starting_structure": "one between the relaxed InSb and AlSb, both begun in the structure of InSb, which is a measured one from the Crystallography Open Database"}, "ground_state": {"method": "r²SCAN+rVV10", "program": "dft", "energy_above_hull_meV_per_atom": 2}, "notes_on_the_results": {"notes": ["The gap with spin–orbit coupling is HSE06's, less the 0.22 eV that the coupling takes from r²SCAN+rVV10's gap in this cell.", "The bowing is of the gap at Γ, which is 0.37 eV in InSb and 2.32 in AlSb.", "The structure is the supercell's average, in InSb's symmetry, and the atoms lie up to 0.18 Å from its sites. A learned potential took the relaxation's first steps, and DFT finished it."]}, "run_times": {"this_property": ["r²SCAN+rVV10 single point, 9 runs (2 atoms): from 2 s (6×6×6 k-mesh, light settings) to 24 s (360 k-points) on 4 vCPUs, summing to 64 s.", "r²SCAN+rVV10 relaxation, 2 runs (2 atoms, 4 steps): 4 s (6×6×6 k-mesh) and 19 s (11×11×11 k-mesh) on 4 vCPUs.", "r²SCAN+rVV10 relaxation (90 atoms, 2×2×2 k-mesh, 4 steps): 30 min on 16 vCPUs (AMD EPYC).", "r²SCAN+rVV10 single point with band energies, 7 runs (2 atoms): from 3 s (7×7×7 k-mesh, bands at 2 k-points) to 5 s (45 k-points, bands at 5 k-points) on 4 vCPUs, summing to 28 s.", "r²SCAN+rVV10 single point with band energies (90 atoms, 1 k-point, bands at 5 k-points): 13 min on 16 vCPUs (Intel Xeon).", "r²SCAN+rVV10+SOC single point with band energies, 3 runs (2 atoms): from 20 s (6×6×6 k-mesh, bands at 7 k-points) to 31 s (45 k-points, bands at 5 k-points) on 4 vCPUs (Intel Xeon), summing to 72 s.", "r²SCAN+rVV10+SOC single point with band energies (90 atoms, 1 k-point, bands at 1 k-point): 29 min on 32 vCPUs (AMD EPYC).", "The learned potential PET-MAD, first guess at the structure, which DFT may not use (2 atoms): 14 s on 4 vCPUs (Intel Xeon).", "The learned potential PET-MAD, relaxations of the shaken end members, with the choice of their supercell (90 atoms): 38 s on 4 vCPUs (Intel Xeon).", "HSE06 single point with band energies, 4 runs (2 atoms, bands at 5 k-points): from 14 s (6×6×6 k-mesh) to 27 s (45 k-points) on 16 vCPUs, summing to 85 s.", "icet and the learned potential PET-MAD, search for a special quasirandom structure, and its relaxation to start DFT from (90 atoms): 34 s on 4 vCPUs (Intel Xeon).", "HSE06 single point with unfolded bands (90 atoms, 1 k-point, bands at 2 k-points): 39 min on 32 vCPUs (AMD EPYC).", "Together these used 48 vCPU-hours.", "Of these, the runs added for a random alloy's supercell used 48 vCPU-hours.", "Its runs, timed or not, include those on its pure end members."]}}